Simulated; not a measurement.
{"formula": "AgAu3Si", "space_group": "Amm2", "property": "electric field gradients and quadrupole couplings", "method": {"name": "r²SCAN", "program": "dft", "known_error": "These runs use's own PAW data, which differ from the ground state's."}, "notes": ["The gradients are for atoms at rest. Vzz is the tensor's principal value of largest size. A coupling is the size of eQVzz/h, for the isotope's tabulated quadrupole moment Q (Stone, IAEA, INDC(NDS)-0833, 2021). A site's number counts its element's sites in the structure's order.", "Spin–orbit coupling is left out, which can move the gradients at and beside Au. In our tests it moved some heavy elements' by next to nothing, and Bi's in Bi₂Se₃ by over half."], "caution": "Some of these results are doubtful; see the notes after them.", "structure": {"cell": {"a": 2.926, "b": 12.814, "c": 9.915}, "sites": [["Ag", "2a", 0, 0, 0], ["Ag", "2b", 0.5, 0, 0.4961], ["Au", "4d", 0, 0.1087, 0.2902], ["Au", "4d", 0, 0.1091, 0.7004], ["Au", "4e", 0.5, 0.1869, 0.0567], ["Si", "4e", 0.5, 0.2311, 0.8249]], "relaxed_in": "r²SCAN", "starting_structure": "a calculated one from the Alexandria database"}, "values": {"sites": {"Ag1": {"Vzz_1e21_V_per_m2": -5.02, "asymmetry": 0.73}, "Ag2": {"Vzz_1e21_V_per_m2": 7.48, "asymmetry": 0.31}, "Au1": {"Vzz_1e21_V_per_m2": 14.5, "asymmetry": 0.33, "Vzz_axis": "at 63° to its shortest bond (to Si)", "isotope": "197Au", "quadrupole_coupling_size_MHz": 191, "highest_NQR_line_MHz": 97.3}, "Au2": {"Vzz_1e21_V_per_m2": 24.0, "asymmetry": 0.61, "Vzz_axis": "at 86° to its shortest bond (to Si)", "isotope": "197Au", "quadrupole_coupling_size_MHz": 318, "highest_NQR_line_MHz": 168}, "Au3": {"Vzz_1e21_V_per_m2": 14.9, "asymmetry": 0.46, "Vzz_axis": "at 83° to its shortest bond (to Si)", "isotope": "197Au", "quadrupole_coupling_size_MHz": 197, "highest_NQR_line_MHz": 102}, "Si": {"Vzz_1e21_V_per_m2": 2.58, "asymmetry": 0.84}}}, "ground_state": {"method": "r²SCAN", "program": "dft", "energy_above_hull_meV_per_atom": 110, "magnetic_order": "none"}, "notes_on_the_results": {"notes": ["By Löwdin's projections in the DFT code, Au1's d orbitals hold 9.67 electrons, and dxy + dx²−y² − (dxz + dyz)/2 − dz² is −0.05, with z along the axis of Vzz; Au2's d orbitals hold 9.66 electrons, and dxy + dx²−y² − (dxz + dyz)/2 − dz² is −0.14, with z along the axis of Vzz; Au3's d orbitals hold 9.70 electrons, and dxy + dx²−y² − (dxz + dyz)/2 − dz² is −0.06, with z along the axis of Vzz. These counts move charge from anions to cations, so they compare only between sites with like neighbours, and to about 0.03 electron. A positive imbalance makes Vzz more positive, but uneven p orbitals, which aren't counted, often outweigh it.", "The gradient at Au1, Au2 and Au3 is less sure than the known error says. Those of linear gold(I) were 11 to 38% too small, and those of square-planar gold(III) up to 1.9 mm/s off, most of all where the measured one is near zero.", "At Ag1, Ag2 and Si, a coarser mesh of k-points may change the gradient by up to a quarter, or by 0.04 × 10²¹ V/m² where it is small.", "Where the asymmetry is near 1, Vzz's sign and axis say little."]}, "run_times": {"this_property": ["r²SCAN single point with electric field gradients (10 atoms, 2,200 k-points): 72 s on 16 vCPUs (Intel Xeon).", "r²SCAN single point with electric field gradients on a coarser k-mesh as a check (10 atoms, 1,020 k-points): 88 s on 4 vCPUs (Intel Xeon).", "r²SCAN single point (10 atoms, 450 k-points): 2.0 min on 4 vCPUs (Intel Xeon).", "Together these used 33 vCPU-minutes."]}}